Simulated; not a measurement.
{"material": "rock-salt MgO, as a (111) film clamped to the lattice of NbN", "wanted": "its permittivity, soft modes and gap, as a capacitor's dielectric", "series": ["rock-salt MgO, as a (hkl) film clamped to the lattice of NbN: the film's plane changes", "rock-salt MgO, as a (111) film clamped to the lattice of an electrode: the electrode changes"], "method": "Plane-wave PAW DFT in VASP 6.6.1 (a patched build, r10), at 0 K and without spin, in a neutral periodic cell, Mg₈O₈. It has a cutoff of 600 eV, mostly the GW potentials, a correction for Pulay stress, and 32 k-points, moved a quarter of a step off Γ. The learned potential PET-MAD searched for distortions from 33 shaken starts, and PBEsol relaxed its lowest minimum. Each functional relaxed the atoms and the lattice itself, and went on downhill wherever a vibration at Γ was unstable, alone or with a strain, whose stiffness was taken from the learned potential. So only distortions with this cell's period were tried. The film is a bulk cell with no surfaces, which can stretch and shear out of its plane. Its strain is counted from the stress-free cell's lattice in the same functional, made cubic at its own volume, and is positive in tension. The electrode gives only its lattice, which is relaxed in that functional without spin. The misfit is between the two crystals' lattices, each averaged to its ideal phase's symmetry. Force constants are by central differences: along all 45 directions in PBEsol, and along the soft and polar ones (3 in r²SCAN+rVV10 and 3 in the LDA) in the others, with PBEsol's between the rest. Optical permittivities and Born charges are by perturbation theory, which VASP doesn't have for meta-GGAs. So each permittivity that is labelled r²SCAN+rVV10 has that functional's structure and forces, but PBEsol's optical part and Born charges on that structure. For fields of 1 MV/cm, the atoms are relaxed at fixed strain under the field's forces on their zero-field Born charges, with the symmetry that the field leaves. Gaps are on a finer mesh through Γ. A hybrid's is for the r²SCAN+rVV10 structure, as PBEsol's gap there plus the hybrid's change from it on a coarse mesh. The dielectric-dependent hybrid is PBE0 with its share of exact exchange set to 1 over PBEsol's mean optical permittivity there.", "definitions": "Permittivities are relative and at fixed strain, for one domain with classical ions at 0 K, and have no part from moving walls, hopping defects or carriers. a, b and c are the conventional axes of the ideal rock-salt structure, as this cell deforms them. Where it shears them, values along a, b and c are along the three perpendicular directions that lie nearest to them. A mean is a third of the trace. A numerical range is for every force constant being 0.1 eV/Å² stiffer or softer, and a permittivity is given as over a value where a direction that carries a dipole is too flat to resolve. The permittivity between two fields is the change in electric displacement over the change in field, each applied to the relaxed cell. An axis's soft mode is the lowest transverse vibration that gives at least a tenth of the ions' permittivity along it, or else the one that gives most. Where several give about a tenth, a slight change in the forces can change which that is. Even with no strain, a film's plane can split equal vibrations, and so their share. A negative frequency is an imaginary one. A polar distortion is one that allows a polarisation which the ions on their ideal sites wouldn't, and may be only a dopant's off-centring. Shifts are from the nearest ideal sites, less the anions' mean shift. Their polarisation has no part from the electrons, and includes that of the atoms that move around a dopant or vacancy, which isn't ferroelectricity. Space groups hold within 0.012 Å, and coordinations are Hoppe's effective ones. A cell's framework is the bonds of the cations on Mg's sites, up to 1.3 times each one's mean length. The cell counts as its phase while it keeps most of the ideal framework's bonds, gains few others, and keeps roughly its shape, so it may be tilted, distorted, or rebuilt around a dopant.", "known_errors": ["Against measurements, where the first method is judged by marks that were set beforehand. In these checks alone, a cell with any polar distortion counts as having a 1/ε of 0, since none of the measured crystals is ferroelectric.", "1/ε of rock-salt oxides at room temperature, in r²SCAN+rVV10, PBEsol and the LDA: 4 values are off by a mean 20%, 32% and 29%, or with signs −18%, −32% and −27% (mark 20%). That passes.", "1/ε between undoped oxides or their axes, in r²SCAN+rVV10, PBEsol and the LDA: 20 changes are off by 23%, 24% and 26% of their mean size (mark 50%); the sign is right in 20, 20 and 20 of 20 (mark 80%). That passes. Scored again afterwards, with each polar cell's own permittivity: 20 changes are off by 24%, 26% and 26% of their mean size; the sign is right in 20, 19 and 20 of 20.", "Anatase's soft mode under strain, with no measurement on strained rutile, in r²SCAN+rVV10, PBEsol and the LDA: 3 changes are off by 113%, 121% and 62% of their mean size (mark 50%); the sign is right in 3, 3 and 3 of 3 (mark 100%). That misses.", "The permittivity in a field has no check against measurements for such oxides.", "Undoped oxides' soft modes at room temperature, in r²SCAN+rVV10, PBEsol and the LDA: 11 values are off by a mean 17%, 27% and 15%, or with signs −14%, −27% and −9% (mark 15%). That misses.", "Lattice constants from rutile to RuO₂, IrO₂ and SnO₂, in r²SCAN+rVV10, PBEsol and the LDA: 6 changes are off by 10%, 17% and 16% of their mean size (mark 20%); the sign is right in 6, 6 and 6 of 6 (mark 100%). That passes.", "Undoped oxides' lattice constants at room temperature, in r²SCAN+rVV10, PBEsol and the LDA: 12 values are off by a mean 0.2%, 0.3% and 1.2%, or with signs −0.2%, −0.3% and −1.2% (mark 0.5%). That passes.", "Undoped oxides' optical permittivity, which for the first method is PBEsol's on its structure, in r²SCAN+rVV10, PBEsol and the LDA: 7 values are off by a mean 15%, 16% and 15%, or with signs 15%, 16% and 15% (mark 10%). That misses.", "Undoped oxides' gaps, mostly optical ones, in HSE06, the dielectric-dependent hybrid, r²SCAN+rVV10, PBEsol and the LDA: 18 values are off by a mean 8%, 6%, 29%, 42% and 40%, or with signs −2.6%, 3.0%, −29%, −42% and −40% (mark 10%); 11 changes are off by 38%, 20%, 38%, 48% and 43% of their mean size (mark 50%); the sign is right in 10, 11, 10, 9 and 10 of 11 (mark 80%). That passes.", "Measured films of about Mg₁₃Be₃O₁₆ have a permittivity of 18 (Lee and others), nearly twice MgO's, which this method misses: r²SCAN+rVV10 gives about 9.6, against MgO's 9.5.", "A finer k-mesh moved a soft mode's force constant by up to 0.1 eV/Å² in rutile, anatase and SrTiO₃, which is about 3% of a permittivity of 100, and 30% of one of 1,000. Equivalent axes can differ by as much. Four cases were repeated whole on finer meshes, which moved their gaps by under 1%.", "In the first 63 repeats in Quantum ESPRESSO, with other potentials, PBEsol's 1/ε differed by a median 3%. Soft crystals differed more: KTaO₃'s permittivity was about 330 here and 2,500 there, and BaO's 109 and 75.", "The learned potential slightly favours polar forms. Of the first 135 cells that were searched again from another seed, two ended lower, by 1 and 4 meV per formula unit. "], "static_permittivity_normal_to_the_film": {"r²SCAN+rVV10": 12.4, "PBEsol": 12.5, "LDA": 12.0}, "static_permittivity_along_a_b_c": {"r²SCAN+rVV10": [12.8, 12.8, 12.8], "PBEsol": [12.8, 12.8, 12.8], "LDA": [12.3, 12.3, 12.3]}, "mean_static_permittivity": {"r²SCAN+rVV10": 12.8, "PBEsol": 12.8, "LDA": 12.3}, "principal_static_permittivities": {"r²SCAN+rVV10": [12.4, 13.0, 13.0], "PBEsol": [12.5, 13.0, 13.0], "LDA": [12.0, 12.4, 12.4]}, "optical_permittivity_along_a_b_c": {"PBEsol on the r²SCAN+rVV10 structure": [3.29, 3.29, 3.29], "PBEsol": [3.28, 3.28, 3.28], "LDA": [3.21, 3.21, 3.21]}, "normal to the film": {"static_permittivity's_numerical_range": {"r²SCAN+rVV10": [12.2, 12.5], "PBEsol": [12.4, 12.7], "LDA": [11.9, 12.1]}, "permittivity_between_fields_of_±1_MV_per_cm": {"r²SCAN+rVV10": 12.5, "PBEsol": 12.6, "LDA": 12.1}, "polarisation_gained_in_each_field_uC_per_cm2": {"r²SCAN+rVV10": [1.02, 1.02], "PBEsol": [1.02, 1.02], "LDA": [0.98, 0.98]}, "energy_stored_in_each_field_J_per_cm3": {"r²SCAN+rVV10": [0.52, 0.52], "PBEsol": [0.51, 0.51], "LDA": [0.49, 0.49]}}, "soft_mode_along_a_b_c_per_cm": {"r²SCAN+rVV10": [328, 328, 328], "PBEsol": [327, 327, 327], "LDA": [338, 338, 338]}, "its_share_of_the_ions'_permittivity": {"r²SCAN+rVV10": [0.68, 0.68, 0.68], "PBEsol": [0.32, 0.32, 0.32], "LDA": [0.32, 0.32, 0.32]}, "the_cell's_lowest_and_highest_optical_vibration_per_cm": {"PBEsol": [228, 520]}, "gap_eV": {"r²SCAN+rVV10": 4.56, "PBEsol": 3.76, "LDA": 3.97, "HSE06": 5.44, "dielectric-dependent hybrid": 6.72}, "dielectric-dependent_hybrid's_share_of_exact_exchange": 0.304, "space_group": {"r²SCAN+rVV10": "R-3m", "PBEsol": "R-3m", "LDA": "R-3m"}, "a_b_c_A": {"r²SCAN+rVV10": [4.309, 4.309, 4.309], "PBEsol": [4.305, 4.305, 4.305], "LDA": [4.269, 4.269, 4.269]}, "angles_deg": {"r²SCAN+rVV10": [92.6, 92.6, 92.6], "PBEsol": [92.0, 92.0, 92.0], "LDA": [92.4, 92.4, 92.4]}, "volume_per_formula_unit_A3": {"r²SCAN+rVV10": 19.94, "PBEsol": 19.91, "LDA": 19.4}, "mean_polar_shift_of_Mg_along_a_b_c_A": {"r²SCAN+rVV10": [0.0, 0.0, 0.0], "PBEsol": [0.0, 0.0, 0.0], "LDA": [0.0, 0.0, 0.0]}, "as_a_film": {"normal_along_a_b_c": [0.58, 0.58, 0.58], "electrode's_a_A": {"r²SCAN+rVV10": [4.405], "PBEsol": [4.381], "LDA": [4.358]}, "strain_of_a_that_sets_the_plane_percent": {"r²SCAN+rVV10": [5.2], "PBEsol": [4.06], "LDA": [4.72]}, "mean_stress_in_the_plane_GPa": {"r²SCAN+rVV10": 18.1, "PBEsol": 13.5, "LDA": 16.5}, "energy_over_the_stress-free_cell_meV_per_formula_unit": {"r²SCAN+rVV10": 118.4, "PBEsol": 68.8, "LDA": 95.5}}, "what_explains_them_in_r²SCAN+rVV10": {"by_element": {"Mg": {"mean_bond_A": 2.154, "shortest_bond_A": 2.154, "coordination": 6.0, "largest_shift_A": 0.0, "mean_PBEsol_born_charge_along_a_b_c_e": [2.0, 2.0, 2.0]}, "O": {"largest_shift_A": 0.0, "mean_PBEsol_born_charge_along_a_b_c_e": [-2.0, -2.0, -2.0]}}, "framework's_bonds": {"ideal": 48, "lost": 0, "new": 0}, "valence_edge": {"over_the_mean_potential_at_the_oxygen_cores_eV": 121.63, "elements'_shares": {"O": 0.99}}, "conduction_edge": {"over_the_mean_potential_at_the_oxygen_cores_eV": 126.19, "elements'_shares": {"Mg": 0.5, "O": 0.5}}}, "changes": {"from": "rock-salt MgO, as a (111) film at 0% biaxial strain", "1000 over the static permittivity normal to the film": {"r²SCAN+rVV10": -24.8, "PBEsol": -19.1, "LDA": -22.9, "methods_agree_on_the_sign": "yes"}, "1000 over the mean static permittivity": {"r²SCAN+rVV10": -27.6, "PBEsol": -21.0, "LDA": -24.8, "methods_agree_on_the_sign": "yes"}, "the permittivity between fields of ±1 MV/cm normal to the film": {"r²SCAN+rVV10": 3.01, "PBEsol": 2.5, "LDA": 2.68, "methods_agree_on_the_sign": "yes"}, "the gap, in eV": {"r²SCAN+rVV10": -1.19, "PBEsol": -0.89, "LDA": -1.08, "HSE06": -1.22, "dielectric-dependent hybrid": -1.39, "methods_agree_on_the_sign": "yes"}}, "wholly_in_r²SCAN+rVV10": {"method": "The same structure and force constants, with r²SCAN+rVV10's own optical permittivity and Born charges, from finite fields on a k-mesh of their own. In tests in PBEsol, such meshes made the optical permittivity 2 to 3% too low.", "static_permittivity_along_a_b_c": [12.3, 12.3, 12.3], "optical_permittivity_along_a_b_c": [3.0, 3.0, 3.0]}, "r²SCAN+rVV10_structure": {"cell_A": [[4.209, 4.209, -0.196], [4.209, -0.196, 4.209], [4.405, 0.0, -4.405]], "fractional_positions": {"Mg": "0.0000 0.0000 0.5000; 0.0000 0.0000 0.0000; 0.0000 0.5000 0.0000; 0.5000 0.0000 0.0000; 0.5000 0.0000 0.5000; 0.0000 0.5000 0.5000; 0.5000 0.5000 0.0000; 0.5000 0.5000 0.5000", "O": "0.0000 0.2500 0.2500; 0.5000 0.2500 0.7500; 0.0000 0.2500 0.7500; 0.5000 0.7500 0.2500; 0.0000 0.7500 0.7500; 0.5000 0.2500 0.2500; 0.0000 0.7500 0.2500; 0.5000 0.7500 0.7500"}}, "run_times": ["a search with the learned potential PET-MAD, 3 runs (8 to 16 atoms): 26 to 36 s each on 16 vCPUs (AMD EPYC).", "PBEsol relaxation in VASP, 5 runs (8 to 16 atoms): 27 to 451 s each on 16 vCPUs (AMD EPYC, Intel Xeon).", "PBEsol forces on displaced atoms in VASP, 2 runs (16 atoms): 86 to 198 s each on 16 vCPUs (AMD EPYC, Intel Xeon).", "r²SCAN+rVV10 relaxation in VASP, 3 runs (8 to 16 atoms): 254 to 963 s each on 16 vCPUs (AMD EPYC, Intel Xeon).", "PBEsol permittivity and Born charges by perturbation theory in VASP, 3 runs (16 atoms): 111 to 165 s each on 16 vCPUs (AMD EPYC, Intel Xeon).", "r²SCAN+rVV10 forces on displaced atoms in VASP, 3 runs (16 atoms): 203 to 383 s each on 16 vCPUs (AMD EPYC).", "r²SCAN+rVV10 relaxation under constant forces in VASP (16 atoms): 368 s on 16 vCPUs (AMD EPYC).", "r²SCAN+rVV10 levels on a fine mesh in VASP (16 atoms): 129 s on 16 vCPUs (AMD EPYC).", "PBEsol relaxation under constant forces in VASP (16 atoms): 78 s on 16 vCPUs (AMD EPYC).", "PBEsol levels on a fine mesh in VASP, 3 runs (16 atoms): 38 to 49 s each on 16 vCPUs (Intel Xeon).", "LDA relaxation in VASP, 3 runs (8 to 16 atoms): 36 to 536 s each on 16 vCPUs (AMD EPYC, Intel Xeon).", "LDA forces on displaced atoms in VASP, 2 runs (16 atoms): 42 to 96 s each on 16 vCPUs (AMD EPYC).", "LDA permittivity and Born charges by perturbation theory in VASP (16 atoms): 186 s on 16 vCPUs (AMD EPYC).", "LDA relaxation under constant forces in VASP (16 atoms): 39 s on 16 vCPUs (AMD EPYC).", "LDA levels on a fine mesh in VASP (16 atoms): 37 s on 16 vCPUs (AMD EPYC).", "HSE06 single point in VASP, 2 runs (16 atoms): 108 to 140 s each on 32 vCPUs (AMD EPYC).", "dielectric-dependent hybrid single point in VASP (16 atoms): 117 s on 32 vCPUs (AMD EPYC).", "r²SCAN+rVV10 permittivity and Born charges in finite fields in VASP (16 atoms): 291 s on 32 vCPUs (Intel Xeon)."]}